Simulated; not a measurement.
{"formula": "Ni8Si", "space_group": "I4/mmm", "property": "Bader charges", "method": {"name": "r²SCAN, with Bader's analysis of the density", "program": "our DFT code", "known_error": "In our tests on over 100 crystals, our DFT code's and VASP's mean charges of an element differed by 0.01 e in the median, and by about 0.3 e at most, in perchlorates, where our DFT code's match a calculation with all the electrons."}, "notes": ["A Bader charge is not an oxidation state: in a salt it's usually smaller, and in an alloy it also counts how the atoms share the space.", "Our own script averages the atoms' charges, and gives any maximum of the density on a bond between two like atoms of a non-metal or metalloid to those atoms.", "Electrons between the atoms, as in an electride, count as an atom's unless the density has a maximum there.", "The remaining notes are on the crystal's structure and ground state.", "r²SCAN can give a metal moments that are too large, or that the real one lacks, and can choose the wrong order."], "structure": {"cell": {"a": 7.351, "c": 3.488}, "sites": [["Ni", "8h", 0.3357, 0.3357, 0], ["Ni", "8i", 0.3322, 0, 0], ["Si", "2a", 0, 0, 0]], "relaxed_in": "r²SCAN", "starting_structure": "a calculated one from the Alexandria database"}, "values": {"mean_charges_e": {"Ni": -0.06, "Si": 0.47}, "mean_basin_volumes_Å3": {"Ni": 10.5, "Si": 10.6}}, "ground_state": {"method": "r²SCAN", "program": "our DFT code", "energy_above_hull_meV_per_atom": 27, "magnetic_order": "ferromagnetic"}, "run_times": {"this_property": ["Our DFT code, r²SCAN single point with Bader charges (9 atoms, 1,296 k-points, spin-polarised): 39 s on 16 vCPUs (AMD EPYC)."]}}